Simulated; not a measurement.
{"formula": "CaGa2As2", "space_group": "R-3m", "property": "point defect", "of": {"defect": "Ca vacancy"}, "method": {"name": "HSE06 supercell at one k-point, with the atoms held where r²SCAN left them after a search in PBEsol, and corrected for its size", "program": "VASP 6.6.1, with our DFT code for the band gap and the permittivities, and pydefect 0.10.1 for the correction", "known_error": "This sort of defect wasn't checked systematically, but donors' levels deeper than 0.1 eV were 0.3 eV from measured ones on average, and anion vacancies' 0.5 eV."}, "notes": ["VASP then ran HSE06 on one of the defect's structures and on the perfect cell, with the atoms held. Those are the states that were stable in r²SCAN or might become so, and the hybrid hasn't tested any other charge. The valence-band top is the perfect cell's highest level, moved by r²SCAN's step from its k-point to the true top, and the gap of 0.4 eV is HSE06's by our DFT code."], "caution": "Some of these results are doubtful; see the notes after them.", "values": {"host_band_gap_eV": 0.4, "stable_charges": null, "transition_levels": [{"charges": "0/-1", "above_valence_band_eV": null, "below_conduction_band_eV": null}, {"charges": "-1/-2", "above_valence_band_eV": null, "below_conduction_band_eV": null}]}, "structure": {"cell": {"a": 3.987, "c": 24.966}, "sites": [["Ca", "3a", 0, 0, 0], ["Ga", "6c", 0, 0, 0.4513], ["As", "6c", 0, 0, 0.2564]], "relaxed_in": "r²SCAN", "starting_structure": "a calculated one from the Materials Project"}, "ground_state": {"method": "r²SCAN", "program": "our DFT code", "energy_above_hull_meV_per_atom": 0, "magnetic_order": "none"}, "notes_on_the_results": {"notes": ["Charges from +2 to −2 were calculated, in a supercell of 50 atoms whose images lie 10.3 Å apart. There, at one mean-value k-point, away from Γ, VASP relaxed eleven defect structures with PBEsol, and then, with r²SCAN, the best at each charge that the defect held. A relaxation stops, often at its first step in the second functional, once it is predicted to gain under 4 meV more in the first or 8 meV in the second, and that gain is counted. One that runs out of steps may have up to 50 meV left. The size correction (after Kumagai and Oba) uses a static permittivity of 16.5 to 19.5 by axis, from our DFT code's perturbation theory with r²SCAN. That functional gives this crystal a direct gap of only 0.23 eV, so the permittivity is a rough one, from a coarse k-mesh that avoids the points of high symmetry.", "As the Fermi level rises through the gap, the defect's charge seems to go from 0 to −1, then −2. (0/−1) isn't settled: at a charge of 0, a further hole may well be held like the one before it, but this method can't show by how much. (−1/−2) isn't settled: at a charge of −1, its hole might trap itself in so polar a crystal, and no distortion that would trap it was calculated. It isn't known whether the defect can turn positive.", "Counting from the valence-band top, the study from r²SCAN's energies, in the same gap, has (0/−1) not settled; (−1/−2) not settled. Not all of that study's levels are settled.", "At a charge of −2, its 6 nearest As (at first 3.00 Å away) move about 0.05 Å inwards.", "The study in r²SCAN has these doubts, which the hybrid hasn't tested. Two or more of the vacancy's holes can bond the anions around it in many ways, and the search began from few of those. In our tests on cations' vacancies a wider one lowered some states by over 1 eV, and changed the stable charges of 25 of 38, mostly by adding a positive one low in the gap. So at the charges that hold that many holes the energy may be too high, and a stable charge or a level may be missing or wrong.", "Another form of this crystal is 2 meV per atom lower, so this one may be unstable to a distortion that this supercell can't hold.", "The remaining notes are on the crystal's structure and ground state.", "In r²SCAN, a gap as narrow as this crystal's is often half the real one, or less."]}, "run_times": {"this_property": ["Our DFT code, r²SCAN single point (5 atoms, 100 k-points): 5 s on 4 vCPUs (Intel Xeon 6975P-C).", "Our DFT code, HSE06 single point with band energies, 2 runs (5 atoms, 196 k-points, bands at 3 k-points): 32 to 47 s each on 16 vCPUs (AMD EPYC).", "Our DFT code, r²SCAN single point with band energies (5 atoms, 200 k-points, bands at 4 k-points): 8 s on 4 vCPUs (AMD EPYC 9R45).", "Our DFT code, r²SCAN DFPT permittivity and Born charges with their ground state (5 atoms, 100 k-points): 3.2 min on 4 vCPUs (Intel Xeon 6975P-C).", "Our DFT code, r²SCAN DFPT Γ-point phonons with their ground state (5 atoms, 100 k-points): 12 min on 4 vCPUs (AMD EPYC 7R32).", "pydefect, finite-size charge corrections, 10 runs: 2 to 3 s each on 4 vCPUs (AMD EPYC), summing to 29 s.", "Its runs, timed or not, include those on the perfect crystal, and the semilocal search for the defect's structures."]}}